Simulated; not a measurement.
{"material": "amorphous Zr₀.₉Hf₀.₁O₂ on 3C-SiC", "family": "amorphous insulators on silicon, germanium and other cubic channels", "design": {"channel": "3C-SiC", "host": "Zr", "guest": "Hf", "share": 0.1, "nitrogen": 0}, "what": "one cell of amorphous Zr₀.₉Hf₀.₁O₂", "formula": "Hf3Zr30O66", "method": "Quenched from the melt with the learned potential PET-MAD, which also gave the vibrations, and relaxed with its cell in r²SCAN (our DFT code). The gap with vibrations is from one snapshot, so its difference from the gap at rest is noisy. A gap is at Γ. It passes over one filled level for every 20 anions, and up to as many empty ones that are spread over fewer than ten atoms. The optical permittivity is from r²SCAN in VASP.", "check_against_measurements": {"summary": "This method failed its check, against internal photoemission from one group on 12 channels and photoemission from seven groups on silicon. Between channels, a change in the insulator's conduction edge over the channel's valence edge was 0.68 eV off (root mean square), where 0.5 was allowed and predicting no change gives 0.70. A change of insulator was 0.69 eV off for electrons, against 0.64, and 0.87 for holes, against 0.92. Without silica, both were about twice as far off as predicting no change. Against internal photoemission, the conduction edges of insulators other than silica lay 0.5 eV too low on silicon, on average, and 0.5 eV too high on germanium. Barriers for holes were 0.7 eV too high on average, and Al₂O₃'s and HfO₂'s on silicon 0.9 to 2.3 eV too high. Nine of the alloy channels weren't compared, SiGe among them. The channel's gap, which the barrier for electrons subtracts, is unchecked, as are the density, the permittivity and the bonds.", "properties": {}}, "caveats": ["By our own rule, a cell is partly crystallised if its cations' strongest Bragg peak is over half a perfect crystal's. Glassy ones have 0.15 to 0.4 of it, and some lie between.", "The hybrid's gaps of these glasses can miss those of real films by about 2 eV either way. Silica's is 9.9 eV against a measured 8.9 (Afanas'ev and Stesmans, 2000)."], "quench_ps": 13.8, "partly_crystallised": false, "density_g_cm3": 5.752, "optical_permittivity_zz": 4.521, "gap_ev": {"r2scan": 4.238, "hse06": 5.326, "dielectric_dependent_pbe0": 5.816, "dielectric_dependent_pbe0_with_vibrations": 5.634}, "cations": {"Hf": {"anions_around": 7.0, "median_bond_angstrom": 2.123}, "Zr": {"anions_around": 6.633, "median_bond_angstrom": 2.13}}, "largest_force_left_ev_angstrom": 0.032, "structure_from_learned_potential": {"lattice_angstrom": [[10.749, 0.0, 0.0], [0.0, 10.749, 0.0], [0.0, 0.0, 10.749]], "sites_fractional": [["Hf", 0.9738, 0.8741, 0.0662], ["Zr", 0.5171, 0.4067, 0.2929], ["Hf", 0.7885, 0.1064, 0.9598], ["Zr", 0.3307, 0.6249, 0.4053], ["Zr", 0.6598, 0.5235, 0.6785], ["O", 0.6768, 0.757, 0.8982], ["O", 0.5548, 0.7559, 0.1177], ["Zr", 0.0614, 0.6065, 0.9792], ["O", 0.4166, 0.7693, 0.9248], ["O", 0.7005, 0.2398, 0.8513], ["O", 0.491, 0.9689, 0.2923], ["O", 0.783, 0.1454, 0.5684], ["O", 0.1098, 0.6323, 0.7737], ["Zr", 0.153, 0.2955, 0.8893], ["O", 0.2083, 0.1399, 0.796], ["O", 0.6733, 0.4784, 0.873], ["O", 0.2772, 0.0694, 0.2339], ["O", 0.4868, 0.2351, 0.0153], ["Zr", 0.3563, 0.6655, 0.0763], ["O", 0.1667, 0.5535, 0.3324], ["O", 0.0257, 0.4454, 0.1456], ["O", 0.1135, 0.9911, 0.976], ["Zr", 0.6591, 0.8731, 0.2351], ["O", 0.829, 0.6462, 0.6986], ["Zr", 0.0115, 0.4975, 0.6738], ["O", 0.8007, 0.2765, 0.0702], ["Zr", 0.6295, 0.1548, 0.6894], ["Zr", 0.0965, 0.1135, 0.2024], ["O", 0.0843, 0.916, 0.2287], ["O", 0.3118, 0.3825, 0.8478], ["O", 0.9128, 0.0703, 0.1183], ["O", 0.0103, 0.6429, 0.5451], ["O", 0.1977, 0.7522, 0.9907], ["O", 0.5249, 0.0287, 0.5874], ["O", 0.142, 0.2688, 0.3173], ["Zr", 0.3361, 0.4165, 0.6433], ["Zr", 0.8968, 0.9991, 0.4973], ["O", 0.6799, 0.0013, 0.8226], ["O", 0.7442, 0.5165, 0.5016], ["O", 0.2285, 0.5224, 0.0443], ["Zr", 0.1186, 0.2384, 0.5015], ["O", 0.9342, 0.8342, 0.4168], ["O", 0.3008, 0.251, 0.5511], ["O", 0.9681, 0.1207, 0.3614], ["Zr", 0.8176, 0.8154, 0.785], ["Zr", 0.1404, 0.7559, 0.6361], ["Zr", 0.8364, 0.377, 0.9077], ["O", 0.4869, 0.5279, 0.006], ["Zr", 0.8223, 0.693, 0.4983], ["O", 0.9472, 0.7486, 0.9156], ["O", 0.4845, 0.487, 0.7282], ["Zr", 0.4539, 0.1308, 0.1682], ["O", 0.4206, 0.7886, 0.4538], ["O", 0.295, 0.7567, 0.2385], ["O", 0.4069, 0.9858, 0.042], ["O", 0.4611, 0.2257, 0.7359], ["O", 0.5989, 0.2262, 0.2669], ["Zr", 0.8588, 0.4769, 0.2145], ["Zr", 0.8075, 0.331, 0.5201], ["O", 0.0296, 0.1053, 0.6035], ["O", 0.6566, 0.0349, 0.0875], ["O", 0.3756, 0.3039, 0.2273], ["O", 0.6394, 0.3325, 0.6087], ["O", 0.6599, 0.5067, 0.1998], ["O", 0.1616, 0.2488, 0.0703], ["Zr", 0.783, 0.159, 0.2439], ["Zr", 0.6537, 0.6112, 0.0288], ["Zr", 0.0597, 0.7245, 0.3187], ["O", 0.8945, 0.9646, 0.8943], ["O", 0.2688, 0.0175, 0.4998], ["O", 0.8379, 0.5377, 0.0276], ["O", 0.0204, 0.7002, 0.1385], ["O", 0.9904, 0.3781, 0.5112], ["O", 0.0183, 0.4408, 0.8794], ["O", 0.207, 0.9097, 0.738], ["O", 0.6725, 0.7668, 0.3898], ["O", 0.8459, 0.4053, 0.708], ["O", 0.2632, 0.5846, 0.5847], ["Zr", 0.5753, 0.8491, 0.5346], ["Zr", 0.3446, 0.0771, 0.6605], ["Hf", 0.3118, 0.9184, 0.3453], ["Zr", 0.4973, 0.3648, 0.8925], ["O", 0.8049, 0.8289, 0.1335], ["O", 0.4419, 0.4669, 0.4579], ["O", 0.3904, 0.5391, 0.2357], ["O", 0.7646, 0.8763, 0.5939], ["O", 0.1448, 0.364, 0.6807], ["O", 0.8163, 0.3262, 0.3282], ["Zr", 0.5509, 0.9058, 0.9378], ["Zr", 0.2088, 0.4129, 0.203], ["O", 0.7496, 0.0092, 0.3487], ["Zr", 0.2779, 0.9098, 0.9209], ["O", 0.5989, 0.6986, 0.6319], ["Zr", 0.0447, 0.0323, 0.7865], ["O", 0.4289, 0.9711, 0.8036], ["O", 0.9571, 0.1985, 0.8676], ["O", 0.1901, 0.7839, 0.45], ["O", 0.9828, 0.8795, 0.6742], ["O", 0.8954, 0.6133, 0.3312]]}, "structure_after_r2scan": {"lattice_angstrom": [[11.066, 0.134, 0.083], [0.134, 10.616, 0.005], [0.083, 0.005, 10.639]], "sites_fractional": [["Hf", 0.9655, 0.8749, 0.0649], ["Zr", 0.5147, 0.4052, 0.2936], ["Hf", 0.7711, 0.0951, 0.9672], ["Zr", 0.3319, 0.6321, 0.4001], ["Zr", 0.6646, 0.5236, 0.6852], ["O", 0.6781, 0.7485, 0.8962], ["O", 0.5556, 0.7587, 0.1126], ["Zr", 0.0716, 0.6166, 0.9666], ["O", 0.4123, 0.766, 0.9257], ["O", 0.7293, 0.2258, 0.8394], ["O", 0.4875, 0.9719, 0.2913], ["O", 0.7855, 0.1445, 0.5643], ["O", 0.1097, 0.6334, 0.7689], ["Zr", 0.1542, 0.2958, 0.888], ["O", 0.2138, 0.1372, 0.7913], ["O", 0.6725, 0.4655, 0.8773], ["O", 0.2699, 0.0628, 0.2296], ["O", 0.4997, 0.2369, 0.0165], ["Zr", 0.353, 0.6609, 0.0786], ["O", 0.1726, 0.5559, 0.3305], ["O", 0.0149, 0.416, 0.1709], ["O", 0.1082, 0.9896, 0.9761], ["Zr", 0.6564, 0.8726, 0.2325], ["O", 0.8347, 0.6488, 0.6964], ["Zr", 0.0082, 0.5011, 0.672], ["O", 0.7911, 0.2671, 0.0686], ["Zr", 0.6381, 0.1528, 0.6881], ["Zr", 0.0911, 0.1068, 0.2003], ["O", 0.0732, 0.9133, 0.2231], ["O", 0.3128, 0.3853, 0.8452], ["O", 0.9023, 0.0653, 0.1144], ["O", 0.0129, 0.645, 0.5395], ["O", 0.2011, 0.7508, 0.9875], ["O", 0.5318, 0.0339, 0.5827], ["O", 0.1453, 0.2535, 0.3301], ["Zr", 0.3396, 0.4334, 0.6433], ["Zr", 0.8982, 0.0006, 0.4957], ["O", 0.6714, 0.9908, 0.8237], ["O", 0.7505, 0.518, 0.5067], ["O", 0.2216, 0.5187, 0.0551], ["Zr", 0.135, 0.2396, 0.5173], ["O", 0.9314, 0.8352, 0.4117], ["O", 0.3145, 0.2614, 0.5608], ["O", 0.9526, 0.1177, 0.349], ["Zr", 0.8134, 0.8202, 0.7839], ["Zr", 0.1374, 0.7604, 0.6303], ["Zr", 0.8447, 0.3689, 0.9097], ["O", 0.4846, 0.5286, 0.0066], ["Zr", 0.8233, 0.6956, 0.498], ["O", 0.9457, 0.7518, 0.9121], ["O", 0.489, 0.4907, 0.7267], ["Zr", 0.4497, 0.1319, 0.1666], ["O", 0.4209, 0.7921, 0.4609], ["O", 0.301, 0.7654, 0.2371], ["O", 0.4031, 0.9935, 0.0325], ["O", 0.4751, 0.2208, 0.7461], ["O", 0.5931, 0.2244, 0.2654], ["Zr", 0.8531, 0.4774, 0.2186], ["Zr", 0.8168, 0.3316, 0.5251], ["O", 0.0298, 0.1093, 0.5988], ["O", 0.6424, 0.0252, 0.0862], ["O", 0.3712, 0.3066, 0.2286], ["O", 0.6495, 0.3346, 0.6156], ["O", 0.6562, 0.5038, 0.2027], ["O", 0.1634, 0.2448, 0.0706], ["Zr", 0.7796, 0.1595, 0.2487], ["Zr", 0.6513, 0.6032, 0.0294], ["Zr", 0.0579, 0.7243, 0.3171], ["O", 0.8908, 0.9731, 0.8861], ["O", 0.2693, 0.0334, 0.5052], ["O", 0.8325, 0.5305, 0.0314], ["O", 0.0197, 0.6962, 0.1344], ["O", 0.9935, 0.3756, 0.5144], ["O", 0.0204, 0.4458, 0.8836], ["O", 0.1956, 0.9011, 0.7435], ["O", 0.6717, 0.7641, 0.3901], ["O", 0.8506, 0.408, 0.7131], ["O", 0.2666, 0.6007, 0.5847], ["Zr", 0.5758, 0.8483, 0.5352], ["Zr", 0.3602, 0.087, 0.6614], ["Hf", 0.316, 0.925, 0.3513], ["Zr", 0.4905, 0.3696, 0.8929], ["O", 0.8008, 0.8283, 0.1294], ["O", 0.4383, 0.4701, 0.4606], ["O", 0.4036, 0.5498, 0.2374], ["O", 0.7641, 0.8782, 0.5916], ["O", 0.1501, 0.3741, 0.6777], ["O", 0.8043, 0.3281, 0.334], ["Zr", 0.5437, 0.8959, 0.937], ["Zr", 0.1948, 0.4016, 0.209], ["O", 0.7414, 0.0061, 0.3466], ["Zr", 0.2761, 0.9114, 0.9183], ["O", 0.6064, 0.7016, 0.6383], ["Zr", 0.0457, 0.0343, 0.7852], ["O", 0.4236, 0.9583, 0.7929], ["O", 0.9818, 0.2088, 0.8628], ["O", 0.1881, 0.7938, 0.443], ["O", 0.9787, 0.8855, 0.6678], ["O", 0.8975, 0.6151, 0.3305]]}, "run_times": ["r²SCAN and HSE06 on the channel's crystal in our DFT code (8 atoms): 9 s on 16 vCPUs (AMD EPYC).", "melt, quench and vibrations of the glass with PET-MAD, 6 runs (99 atoms): 2,124 to 2,845 s each on 4 vCPUs (AMD EPYC).", "r²SCAN relaxation of the glass in our DFT code, 6 runs (99 atoms): 138 to 307 s each on 16 vCPUs (AMD EPYC).", "levels of the glass in our DFT code, once with HSE06 and twice with dielectric-dependent PBE0, 6 runs (99 atoms): 221 to 571 s each on 16 vCPUs (AMD EPYC, Intel Xeon).", "melt and quench of the insulator on the channel with PET-MAD, 10 runs (231 atoms): 583 to 1,008 s each on 16 vCPUs (AMD EPYC, Intel Xeon).", "r²SCAN relaxation of the stack in our DFT code, 10 runs (231 atoms): 74 to 255 s each on 16 vCPUs (AMD EPYC, Intel Xeon)."]}